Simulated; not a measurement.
{"formula": "ScZnSn", "space_group": "P6_3/mmc", "property": "electric field gradients and quadrupole couplings", "method": {"name": "r²SCAN", "program": "dft", "known_error": "In our tests on 74 crystals, 83 quadrupole couplings of various elements lay typically 10% from the measured ones, and within 25% four times in five, though small ones can be far off."}, "notes": ["The gradients are for atoms at rest. Vzz is the tensor's principal value of largest size. A coupling is the size of eQVzz/h, for the isotope's tabulated quadrupole moment Q (Stone, IAEA, INDC(NDS)-0833, 2021).", "Spin–orbit coupling is left out, which can move the gradients at and beside Sn. In our tests it moved some heavy elements' by next to nothing, and Bi's in Bi₂Se₃ by over half."], "caution": "Some of these results are doubtful; see the notes after them.", "structure": {"cell": {"a": 4.559, "c": 6.597}, "sites": [["Sc", "2a", 0, 0, 0], ["Zn", "2c", "1/3", "2/3", 0.25], ["Sn", "2d", "1/3", "2/3", 0.75]], "relaxed_in": "r²SCAN", "starting_structure": "a calculated one from the Alexandria database"}, "values": {"sites": {"Sc": {"Vzz_1e21_V_per_m2": -2.53, "asymmetry": 0.0, "Vzz_axis": "along c (towards a neighbouring Sc)", "isotope": "45Sc", "quadrupole_coupling_size_MHz": 13.5, "highest_NQR_line_MHz": 2.89}, "Zn": {"Vzz_1e21_V_per_m2": 2.85, "asymmetry": 0.0, "isotope": "67Zn", "quadrupole_coupling_size_MHz": 8.42, "highest_NQR_line_MHz": 2.53}, "Sn": {"Vzz_1e21_V_per_m2": 2.74, "asymmetry": 0.0}}}, "ground_state": {"method": "r²SCAN", "program": "dft", "energy_above_hull_meV_per_atom": 52, "magnetic_order": "none"}, "notes_on_the_results": {"notes": ["At Zn and Sn, a coarser mesh of k-points may change the gradient by up to a quarter, or by 0.04 × 10²¹ V/m² where it is small.", "The remaining notes are on the crystal's structure and ground state.", "The crystal lies 52 meV per atom above another structure of this formula, one built by analogy with a form of LuZnSn, in space group P6_3/mmc too but with its atoms arranged differently."]}, "run_times": {"this_property": ["r²SCAN single point with electric field gradients (6 atoms, 4,212 k-points): 19 s on 16 vCPUs (Intel Xeon).", "r²SCAN single point with electric field gradients (6 atoms, 1,960 k-points): 38 s on 4 vCPUs (Intel Xeon).", "Together these used 7.6 vCPU-minutes."]}}